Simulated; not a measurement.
{"formula": "Ga3SiCN3", "space_group": "Pm", "property": "electric field gradients and quadrupole couplings", "method": {"name": "r²SCAN", "program": "dft", "known_error": "In our tests on 74 crystals, 83 quadrupole couplings of various elements lay typically 10% from the measured ones, and within 25% four times in five, though small ones can be far off."}, "notes": ["The gradients are for atoms at rest. Vzz is the tensor's principal value of largest size. A coupling is the size of eQVzz/h, for the isotope's tabulated quadrupole moment Q (Stone, IAEA, INDC(NDS)-0833, 2021). A site's number counts its element's sites in the structure's order.", "The remaining notes are on the crystal's structure and ground state.", "The gap in r²SCAN is typically 20 to 30% too narrow, by our tests."], "caution": "Some of these results are doubtful; see the notes after them.", "structure": {"cell": {"a": 5.141, "b": 3.145, "c": 5.457, "beta": 90.33}, "sites": [["Ga", "1a", 0, 0, 0], ["Ga", "1a", 0.4956, 0, 0.6673], ["Ga", "1b", 0.4999, 0.5, 0.1746], ["Si", "1b", 0.9971, 0.5, 0.5007], ["C", "1a", 0.8829, 0, 0.6503], ["N", "1a", 0.3805, 0, 0.0061], ["N", "1b", 0.3446, 0.5, 0.5006], ["N", "1b", 0.8839, 0.5, 0.1908]], "relaxed_in": "r²SCAN", "starting_structure": "a calculated one from the Open Quantum Materials Database"}, "values": {"sites": {"Ga1": {"Vzz_1e21_V_per_m2": -6.58, "asymmetry": 0.45, "Vzz_axis": "towards a neighbouring C", "isotope": "69Ga", "quadrupole_coupling_size_MHz": 27.2, "highest_NQR_line_MHz": 14.1}, "Ga2": {"Vzz_1e21_V_per_m2": -5.87, "asymmetry": 0.6, "Vzz_axis": "towards a neighbouring C", "isotope": "69Ga", "quadrupole_coupling_size_MHz": 24.3, "highest_NQR_line_MHz": 12.9}, "Ga3": {"Vzz_1e21_V_per_m2": -2.87, "asymmetry": 0.42, "Vzz_axis": "along b", "isotope": "69Ga", "quadrupole_coupling_size_MHz": 11.9, "highest_NQR_line_MHz": 6.11}, "Si": {"Vzz_1e21_V_per_m2": -2.82, "asymmetry": 0.46}, "C": {"Vzz_1e21_V_per_m2": 0.4, "asymmetry": 0.74}, "N1": {"Vzz_1e21_V_per_m2": -0.31, "asymmetry": 0.32, "isotope": "14N", "quadrupole_coupling_size_MHz": 0.154, "highest_NQR_line_MHz": 0.128}, "N2": {"Vzz_1e21_V_per_m2": 0.61, "asymmetry": 0.86, "isotope": "14N", "quadrupole_coupling_size_MHz": 0.301, "highest_NQR_line_MHz": 0.29}, "N3": {"Vzz_1e21_V_per_m2": 0.65, "asymmetry": 0.94, "isotope": "14N", "quadrupole_coupling_size_MHz": 0.323, "highest_NQR_line_MHz": 0.319}}}, "ground_state": {"method": "r²SCAN", "program": "dft", "energy_above_hull_meV_per_atom": 52, "magnetic_order": "none"}, "notes_on_the_results": {"notes": ["By Löwdin's projections, Ga1's p orbital along the axis of Vzz holds 0.55 electrons, and the two across it 0.46 each on average; Ga2's p orbital along the axis of Vzz holds 0.54 electrons, and the two across it 0.46 each on average; Ga3's p orbital along the axis of Vzz holds 0.49 electrons, and the two across it 0.47 each on average. These counts move charge from anions to cations, so they compare only between sites with like neighbours, and to about 0.03 electron. In our tests an imbalance of under 0.2 electron followed the gradient poorly.", "Where the asymmetry is near 1, Vzz's sign and axis say little."]}, "run_times": {"this_property": ["r²SCAN single point with electric field gradients (8 atoms, 450 k-points): 11 s on 4 vCPUs (AMD EPYC).", "r²SCAN single point (8 atoms, 450 k-points): 16 s on 4 vCPUs (AMD EPYC).", "Together these used 1.8 vCPU-minutes."]}}